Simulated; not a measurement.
{"formula": "Ra2BiTaO6", "space_group": "C2/m", "property": "refractive index and optical absorption", "method": {"name": "r²SCAN by independent particles, moved to HSE06's gap, without excitons, local fields, phonons or spin–orbit coupling", "program": "dft", "known_error": "In our tests on 54 crystals with direct gaps over 1.2 eV, it missed the refractive index measured below the gap by 3% on average, while Abbe numbers were about a quarter too high, and absorption near the edge was often only half the measured."}, "notes": ["If p, d or f levels of Bi form a band edge, spin–orbit coupling mixes them, which can brighten a weak or forbidden transition, though not one that parity forbids.", "The onsets share the error of HSE06's gap. In our tests on 25 oxides of early transition metals to which it gave 2 to 4 eV, HSE06 missed the measured gap, mostly an edge of absorption, by 0.4 eV on average, and was usually too wide.", "Coordinates of k are in the reciprocal axes of the conventional cell.", "The remaining notes are on the crystal's structure and ground state.", "Nearly all the compounds of Ra from which the hull is built are copies of like elements' compounds, so a missing competing phase is likelier than usual.", "With spin–orbit coupling a gap in r²SCAN is usually too narrow, so it needn't be nearer the real one than the gap without."], "caution": "Some of these results are doubtful; see the notes after them.", "structure": {"cell": {"a": 10.621, "b": 6.13, "c": 6.142, "beta": 125.31}, "sites": [["Ra", "4i", 0.2499, 0, 0.7496], ["Bi", "2a", 0, 0, 0], ["Ta", "2d", 0, 0.5, 0.5], ["O", "4i", 0.2702, 0, 0.2466], ["O", "8j", 0.012, 0.2698, 0.2826]], "relaxed_in": "r²SCAN", "starting_structure": "a guess, made by putting other elements into another crystal's structure, with its cell estimated from like compounds, by learned potentials and a fit to DFT's volumes"}, "values": {"refractive_index_at_long_wavelengths": 2.2, "electronic_permittivity": 4.84, "refractive_index_at_589_nm": 2.27, "birefringence_at_long_wavelengths": 0.003, "birefringence_at_589_nm": 0.002, "abbe_number": 23, "onset_of_direct_absorption_at_1_per_μm_eV": 3.89, "onset_above_band_gap_eV": 0.1, "onset_of_direct_absorption_at_10_per_μm_eV": 4.35, "direct_absorption_at_589_nm_per_μm": 0, "efficiency_of_an_ideal_solar_cell_0.5_μm_thick_by_direct_absorption_percent": 0.1}, "ground_state": {"method": "r²SCAN", "program": "dft", "energy_above_hull_meV_per_atom": 0, "magnetic_order": "none"}, "notes_on_the_results": {"notes": ["Every transition is moved up by 0.71 eV, which makes the least direct gap 3.80 eV, as in HSE06. That is also its band gap, to within 0.02 eV.", "The transition across r²SCAN's least direct gap, at the zone-boundary point k = (0, 0, 0.5), is weak: its Kane energy 2|p|²/m is 0.80 eV, as a mean over polarisations. The first transition at that point whose mean Kane energy is 1 eV or more lies 0.23 eV higher.", "The polarisations' onsets lie close together: their spread, from where one reaches 1 per μm to where all do, is 0.08 eV.", "Up to 11 eV, the mean ε₂, smoothed by 0.1 eV, has peaks of 8.8 at 6.5 eV and 4.7 at 10.1 eV.", "Spin–orbit coupling, which is left out, narrows the least direct gap by 0.77 eV, and may move the onsets by as much. A solar cell's efficiency could be far from this one.", "The remaining notes are on the crystal's structure and ground state.", "Without spin–orbit coupling, a wide gap in r²SCAN of an oxide of Bi is typically within about 10% of the measured edge of absorption."]}, "run_times": {"this_property": ["HSE06 single point with band energies (10 atoms, 3×3×3 k-mesh, bands at 5 k-points): 12 s on 16 vCPUs (Intel Xeon).", "r²SCAN single point with independent-particle optics, 2 runs (10 atoms, 5×5×5 k-mesh): 44 s (1 k-point for the optics, 33 empty bands) and 28 min (49 empty bands, k·p interpolation between the k-points) on 4 vCPUs (Intel Xeon).", "Together these used 2.0 vCPU-hours."]}}